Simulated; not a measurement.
{"formula": "HfZrSb", "space_group": "Pnma", "property": "Mössbauer parameters", "of": {"nucleus": "121Sb"}, "method": {"name": "r²SCAN", "program": "dft", "known_error": "In our tests its isomer shifts missed 16 measured ones by 0.5 mm/s on average, and its quadrupole couplings missed 83 measured ones of various elements, three of them Sb's, by 10% in the median."}, "notes": ["The parameters are for atoms at rest. Velocities are for the γ ray of 37.13 keV. The coupling is eQVzz, for the ground level's tabulated quadrupole moment Q of −543 mb (Stone, IAEA, INDC(NDS)-0833, 2021).", "The isomer shift is against InSb, from the density at the nucleus by a straight line that is fitted to the measured shifts of 16 sites. In our tests that line put InSb itself at +0.47 mm/s, and not at zero. How well it ranks similar crystals hasn't been tested.", "Spin–orbit coupling is left out, which can move the gradients at and beside Hf and Sb. In our tests it moved some heavy elements' by next to nothing, and Bi's in Bi₂Se₃ by over half."], "structure": {"cell": {"a": 7.433, "b": 3.894, "c": 9.239}, "sites": [["Hf", "4c", 0.1314, 0.25, 0.0659], ["Zr", "4c", 0.0567, 0.25, 0.6744], ["Sb", "4c", 0.2395, 0.25, 0.3659]], "relaxed_in": "r²SCAN", "starting_structure": "a calculated one from the Alexandria database"}, "values": {"sites": {"Sb": {"isomer_shift_mm_per_s": 2.42, "quadrupole_coupling_mm_per_s": -3.12, "Vzz_1e21_V_per_m2": 7.11, "asymmetry": 0.12, "Vzz_axis": "at 81° to its shortest bond (to Hf)"}}}, "ground_state": {"method": "r²SCAN", "program": "dft", "energy_above_hull_meV_per_atom": 3, "magnetic_order": "none"}, "notes_on_the_results": {"notes": ["By Löwdin's projections, Sb's valence shell holds 1.43 s and 3.70 p electrons, of which the p orbital along the axis of Vzz holds 1.22 electrons, and the two across it 1.24 each on average. These counts move charge from anions to cations, so they compare only between sites with like neighbours, and to about 0.03 electron. In our tests an imbalance of under 0.2 electron followed the gradient poorly. In a few test crystals an s electron was worth about −19 mm/s of shift, and a p electron +1."]}, "run_times": {"this_property": ["r²SCAN single point with electric field gradients (12 atoms, 720 k-points): 25 s on 16 vCPUs (AMD EPYC).", "r²SCAN single point with electric field gradients (12 atoms, 320 k-points): 46 s on 4 vCPUs (AMD EPYC).", "r²SCAN single point (12 atoms, 320 k-points): 67 s on 4 vCPUs (AMD EPYC).", "Together these used 14 vCPU-minutes."]}}